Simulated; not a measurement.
{"formula": "RhSn2", "space_group": "I4/mcm", "property": "relaxed structure and ground state", "method": {"name": "r²SCAN", "program": "ABINIT 10.8.3", "in_general": "The crystal is relaxed with density functional theory in ABINIT, a plane-wave PAW code, using r²SCAN, a meta-GGA functional, with spin. DFT starts from a learned potential's guess (PET-MAD or PET-OMat) where that lies near the starting structure, and from the starting structure too where the guess goes far. A few collinear magnetic orders are tried wherever a moment survives, and the relaxation keeps the starting symmetry unless such an order lowers it. All this is at 0 K, for perfectly ordered crystals, without zero-point energy, spin–orbit coupling, a Hubbard U or long-range dispersion forces. ABINIT's PAW files are the JTH set, which was made with PBE.", "caveats": ["Grey tin, the reference for Sn, really lies about 0.02 eV per atom below white tin, the metal (Mehl et al., arXiv:2010.07168), and r²SCAN makes that 0.13. So a metal's formation energy can be about 0.1 eV too high for each Sn atom, as our fit to measured intermetallics also finds, with a wide scatter. That changes its energy above competing phases only as far as elemental Sn is one of those competing phases."]}, "notes": ["Grey tin, the reference for Sn, really lies about 0.02 eV per atom below white tin, the metal (Mehl et al., arXiv:2010.07168), and r²SCAN makes that 0.13. So a metal's formation energy can be about 0.1 eV too high for each Sn atom, as our fit to measured intermetallics also finds, with a wide scatter. That changes its energy above competing phases only as far as elemental Sn is one of those competing phases."], "structure": {"cell": {"a": 6.433, "c": 5.728}, "sites": [["Rh", "4a", 0, 0, 0.25], ["Sn", "8h", 0.1624, 0.6624, 0]], "relaxed_in": "r²SCAN", "starting_structure": "a measured one from the Crystallography Open Database", "before_relaxation": {"space_group": "I4/mcm", "cell": {"a": 6.41, "c": 5.656}, "sites": [["Rh", "4a", 0, 0, 0.25], ["Sn", "8h", 0.1605, 0.6605, 0]]}}, "values": {"volume_Å3_per_atom": 19.75, "density_g_per_cm3": 9.54, "formation_energy_eV_per_atom": -0.352, "band_gap_eV": 0.0, "magnetic_order": "none"}, "measured": ["Measured at an unlisted temperature: a = 6.410 Å and c = 5.656 Å (Havinga et al., Journal of the Less-Common Metals 27, 169, 1972; COD 1523795). The relaxed volume is 2.0% larger. In the measured cell, the relaxed fractional coordinates put every atom within 0.02 Å of its measured place."], "notes_on_the_results": {"notes": ["Relaxed RhSn₂: space group I4/mcm, 6 atoms in the primitive cell, 19.75 Å³ per atom, 9.54 g/cm³", "Neighbours: Rh has 8 Sn at 2.80 Å and 2 Rh at 2.86 Å. Sn has 4 Rh at 2.80 Å and 11 Sn at 2.96 to 3.55 Å.", "Formation energy: −0.352 eV per atom, from fcc Rh (space group Fm-3m) and grey Sn (space group Fd-3m).", "Magnetism: no moments. No lower state came from starting with parallel spins.", "Band gap (r²SCAN): none, so it is a metal. The density of states at the Fermi level, averaged over about 0.1 eV, is 0.40 per eV per atom."]}, "run_times": {"this_calculation": ["ABINIT, r²SCAN single point, 4 runs (6 atoms): from 90 s (192 k-points, light settings) to 3.5 min (192 k-points, spin-polarised, light settings) on 16 vCPUs (AMD EPYC), summing to 9.8 min.", "The learned potential PET-OMat, finite-difference Hessian to precondition DFT's relaxation, 2 runs (6 atoms): 7 to 8 s each on 4 vCPUs (Intel Xeon).", "ABINIT, r²SCAN relaxation, 2 runs (6 atoms, 2 steps): 3.5 min (192 k-points) and 4.7 min (360 k-points) on 16 vCPUs (AMD EPYC).", "ABINIT, r²SCAN single point with band energies (6 atoms, 360 k-points, bands at 94 k-points): 4.1 min on 16 vCPUs (AMD EPYC).", "Together these used 5.9 vCPU-hours."]}}